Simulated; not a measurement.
{"formula": "La2O2Se", "space_group": "P6_3/mmc", "property": "refractive index and optical absorption", "method": {"name": "r²SCAN by independent particles, moved to HSE06's gap, without excitons, local fields, phonons or spin–orbit coupling", "program": "dft", "known_error": "In our tests on 54 crystals with direct gaps over 1.2 eV, it missed the refractive index measured below the gap by 3% on average, while Abbe numbers were about a quarter too high, and absorption near the edge was often only half the measured."}, "notes": ["r²SCAN misplaces the f levels of La, so the transitions from or to them are unreliable.", "The onsets share the error of HSE06's gap. In our tests on 150 semiconductors to which it gave 1 to 4 eV, HSE06 missed the measured gap by 0.3 eV on average, and was up to about 1 eV too narrow in ionic ones.", "The remaining notes are on the crystal's structure and ground state.", "The gap in r²SCAN is typically 20 to 30% too narrow, by our tests."], "caution": "Some of these results are doubtful; see the notes after them.", "structure": {"cell": {"a": 4.08, "c": 14.51}, "sites": [["La", "4f", "1/3", "2/3", 0.1049], ["O", "4f", "1/3", "2/3", 0.5616], ["Se", "2b", 0, 0, 0.25]], "relaxed_in": "r²SCAN", "starting_structure": "a calculated one from the Alexandria database"}, "values": {"refractive_index_at_long_wavelengths": 2.23, "electronic_permittivity": 4.97, "refractive_index_at_589_nm": 2.31, "refractive_index_at_589_nm_by_polarisation": {"across c": 2.29, "along c": 2.36}, "birefringence_at_long_wavelengths": 0.062, "birefringence_at_589_nm": 0.067, "abbe_number": 21, "onset_of_direct_absorption_at_1_per_μm_eV": 3.61, "onset_above_band_gap_eV": 0.41, "onset_of_direct_absorption_at_10_per_μm_eV": 4.25, "direct_absorption_at_589_nm_per_μm": 0, "efficiency_of_an_ideal_solar_cell_0.5_μm_thick_by_direct_absorption_percent": 0.9}, "ground_state": {"method": "r²SCAN", "program": "dft", "energy_above_hull_meV_per_atom": 18, "magnetic_order": "none"}, "notes_on_the_results": {"notes": ["Every transition is moved up by 0.70 eV, which makes the least direct gap 3.30 eV, as in HSE06. The band gap in HSE06 is 3.20 eV, and without phonons nothing is absorbed between the two.", "The transition across r²SCAN's least direct gap, at Γ, is forbidden or nearly so: its Kane energy 2|p|²/m is under 0.01 eV. The first transition at that point whose mean Kane energy is 1 eV or more lies 1.43 eV higher.", "Direct absorption that is under 1 per μm, but can still matter in a thick piece, begins at the least direct gap of 3.30 eV.", "Some polarisation reaches 1 per μm at 3.58 eV, and at 4.06 eV all of them do, a spread of 0.48 eV. By axis, it is first reached at 3.58 eV across c and 4.06 eV along c.", "Up to 10 eV, the mean ε₂, smoothed by 0.1 eV, has 5 peaks, of which the lowest in energy and the most prominent are 5.4 at 5.1 eV, 6.7 at 6.4 eV, 7.3 at 7.3 eV and 6.9 at 9.7 eV.", "Spin–orbit coupling, which is left out, narrows the least direct gap by 0.14 eV, and may move the onsets by as much.", "The remaining notes are on the crystal's structure and ground state.", "The crystal lies 18 meV per atom above another structure of this formula, a measured one (COD 2310832) in space group P-3m1."]}, "run_times": {"this_property": ["HSE06 single point (10 atoms, 72 k-points): 15 s on 16 vCPUs (AMD EPYC).", "r²SCAN single point with independent-particle optics (10 atoms, 98 k-points, 139 bands, k·p interpolation between the k-points): 41 s on 4 vCPUs (AMD EPYC).", "r²SCAN single point with independent-particle optics (10 atoms, 98 k-points, 1 k-point for the optics, 67 empty bands): 8 s on 4 vCPUs (AMD EPYC).", "Together these used 7.3 vCPU-minutes."]}}